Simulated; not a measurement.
{"formula": "Ni3Zn2Ge", "space_group": "Cmmm", "property": "relaxed structure and formation energy", "method": {"name": "r²SCAN", "program": "dft", "known_error": "On alloys and other crystals with few anions or none in our tests, it missed measured formation enthalpies by 0.05 eV per atom and volumes by 1.5% on average. Its competing phases and elements may have used any of our builds. Put on one zero, their energies agreed within 0.13 meV per atom in nine of ten, but about one magnetic run in fifty ended in another state."}, "notes": ["A learned potential took the relaxation's first steps, and DFT finished it. No distortion of lower symmetry was looked for, except any that an order of spins or orbitals brings, so the crystal may be unstable against one.", "The hull is built from a list of measured and predicted phases of these elements, in the same method. Most of those were relaxed by a learned potential and then loosely by DFT, which in a few left the potential's cell as it was.", "In our tests the cohesive energies of 22 transition metals missed by 0.4 eV per atom on average, and a compound carries its elements' errors in proportion.", "The states at the Fermi level are averaged over about 0.1 eV.", "A label such as Ni1 counts that element's sites, in the structure's order.", "The formation energy is relative to ferromagnetic fcc Ni, hcp Zn and diamond Ge."], "caution": "Some of these results are doubtful; see the notes after them.", "structure": {"cell": {"a": 4.031, "b": 12.146, "c": 2.891}, "sites": [["Ni", "2a", 0, 0, 0], ["Ni", "4i", 0, 0.344, 0], ["Zn", "4j", 0, 0.1749, 0.5], ["Ge", "2c", 0.5, 0, 0.5]], "relaxed_in": "r²SCAN", "before_relaxation": {"source": "a calculated one from the Alexandria database", "space_group": "Cmmm", "cell": {"a": 4.09, "b": 12.338, "c": 2.925}, "sites": [["Ni", "2a", 0, 0, 0], ["Ni", "4i", 0, 0.3446, 0], ["Zn", "4j", 0, 0.175, 0.5], ["Ge", "2c", 0.5, 0, 0.5]]}}, "values": {"formation_energy_eV_per_atom": -0.229, "energy_above_hull_meV_per_atom": 29, "cohesive_energy_eV_per_atom": 3.69, "band_gap_eV": 0.0, "states_at_fermi_level_per_eV_per_atom": 0.49, "unenhanced_sommerfeld_coefficient_mJ_per_K2_per_mol_of_atoms": 1.15, "density_g_per_cm3": 8.9, "volume_Å3_per_atom": 11.8, "magnetic_order": "none", "dimensions_of_bonding": 3, "is_polar": false, "nearest_neighbours_Å": {"Ni–Ge": 2.38, "Ni–Zn": 2.49}, "neighbours": {"Ni1": "4 Ge at 2.48 Å, 4 Zn at 2.57 Å and 6 Ni (4 at 2.77 and 2 at 2.89 Å)", "Ni2": "2 Ge at 2.38 Å, 6 Zn (4 at 2.49 and 2 at 2.51 Å) and 2 Ni at 2.77 Å", "Zn": "8 Ni (4 at 2.49, 2 at 2.51 and 2 at 2.57 Å) and 4 Zn (2 at 2.72 and 2 at 2.89 Å)", "Ge": "8 Ni (4 at 2.38 and 4 at 2.48 Å) [cube]"}, "shortest_distances_of_other_pairs_Å": {"Ge–Ge": 2.89, "Zn–Ge": 2.93}, "lowest_mixture_of_other_formulas": [{"formula": "Ni6Zn5Ge", "space_group": "Immm", "share_of_atoms": 0.8, "formation_energy_eV_per_atom": -0.257, "structure_is_by_analogy": true}, {"formula": "NiGe", "space_group": "Pnma", "share_of_atoms": 0.2, "formation_energy_eV_per_atom": -0.263, "structure_is_from": "the Materials Project"}], "energy_above_that_mixture_meV_per_atom": 29}, "notes_on_the_results": {"notes": ["Another structure of this formula, one from Alexandria in space group P-3m1, lies 13 meV per atom below the crystal. That structure has a formation energy of −0.243 eV per atom and 11.8 Å³ per atom, and is listed with 6 atoms in its primitive cell. On its own mesh of k-points, that structure's gap is zero in r²SCAN.", "No lower state came from starting with parallel or opposed spins."]}, "run_times": {"relaxation_and_ground_state": ["The learned potential PET-OMat, first guess at the structure, which DFT may not use (6 atoms): 11 s on 4 vCPUs (AMD EPYC).", "r²SCAN single point, 14 runs: from 4 s (6 atoms, 432 k-points, light settings) to 16 s (6 atoms, 432 k-points, spin-polarised, light settings) on 4 vCPUs (AMD EPYC), summing to 2.6 min.", "r²SCAN relaxation (6 atoms, 486 k-points, 7 steps): 20 s on 4 vCPUs (AMD EPYC).", "r²SCAN relaxation (6 atoms, 1,188 k-points, 5 steps): 11 s on 16 vCPUs (AMD EPYC).", "r²SCAN single point with band energies (6 atoms, 640 k-points, bands at 472 k-points): 7 s on 16 vCPUs (AMD EPYC).", "Together these used 17 vCPU-minutes."]}}